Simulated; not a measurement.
{"formula": "La3RhSb", "space_group": "Pnma", "property": "Bader charges", "method": {"name": "r²SCAN+rVV10, with Bader's analysis of the density", "program": "our DFT code", "known_error": "In our tests on over 100 crystals, our DFT code's and VASP's mean charges of an element differed by 0.01 e in the median, and by about 0.3 e at most, in perchlorates, where our DFT code's match a calculation with all the electrons."}, "notes": ["Sites are numbered by element in the order of the structure's list, and are given only where an element's atoms differ by 0.05 e or more.", "A Bader charge is not an oxidation state: in a salt it's usually smaller, and in an alloy it also counts how the atoms share the space.", "Our own script averages the atoms' charges, and gives any maximum of the density on a bond between two like atoms of a non-metal or metalloid to those atoms.", "Electrons between the atoms, as in an electride, count as an atom's unless the density has a maximum there.", "The values leave out spin–orbit coupling."], "values": {"mean_charges_e": {"La": 1.21, "Rh": -1.92, "Sb": -1.72}, "charges_of_unlike_sites_e": {"La1": 1.19, "La2": 1.17, "La3": 1.28}, "mean_basin_volumes_Å3": {"La": 25.6, "Rh": 31.7, "Sb": 42.1}}, "structure": {"cell": {"a": 8.387, "b": 4.73, "c": 15.165}, "sites": [["La", "4c", 0.0345, 0.25, 0.1002], ["La", "4c", 0.1388, 0.25, 0.5088], ["La", "4c", 0.3069, 0.25, 0.7834], ["Rh", "4c", 0.1765, 0.25, 0.9363], ["Sb", "4c", 0.4161, 0.25, 0.1788]], "relaxed_in": "r²SCAN+rVV10", "starting_structure": "a calculated one from the Alexandria database"}, "ground_state": {"method": "r²SCAN+rVV10", "program": "our DFT code", "energy_above_hull_meV_per_atom": 0, "magnetic_order": "none"}, "run_times": {"this_property": ["Our DFT code, r²SCAN+rVV10 single point with Bader charges (20 atoms, 162 k-points): 66 s on 16 vCPUs (Intel Xeon)."]}}